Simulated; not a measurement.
{"formula": "CsPHSe3", "space_group": "C2/m", "property": "phonon spectrum", "method": {"name": "harmonic phonons by finite displacements in r²SCAN+rVV10", "program": "Our DFT code for the forces and phonopy 4.13 for the interpolation, with our own scripts for the force constants and sums", "known_error": "In our tests of r²SCAN, 11 of 136 crystals with a measured structure had an imaginary mode, and in 7 crystals whose lowest mode was at 20i to 73i cm⁻¹, VASP's lay within 9 cm⁻¹ of it."}, "notes": ["The force constants are from frozen waves at 6 distinct wavevectors, on a superlattice that is at least 13 Å across.", "The LO–TO splitting is from Born charges and ε∞ found by perturbation theory in our DFT code with r²SCAN.", "The optical frequencies at Γ are without the shift of the longitudinal modes.", "The zone's boundary is listed only where a wave doubles the cell.", "The dispersion's lines are in the reciprocal axes of the conventional cell, and run from Γ up to the wave that doubles the primitive cell. A point with * is interpolated, which is least sure for the lowest branches, and can make a real mode imaginary. At ζ = 0 the longitudinal modes have their shift for that direction.", "A negative frequency is an imaginary one.", "Wavevectors q are in the reciprocal axes of the conventional cell.", "The remaining notes are on the crystal's structure and ground state.", "The gap in r²SCAN+rVV10 is typically 20 to 30% too narrow, by our tests."], "caution": "Some of these results are doubtful; see the notes after them.", "structure": {"cell": {"a": 13.003, "b": 7.499, "c": 6.767, "beta": 98.21}, "sites": [["Cs", "4i", 0.1867, 0, 0.7156], ["P", "4i", 0.4811, 0, 0.331], ["H", "4g", 0, 0.2643, 0], ["Se", "4i", 0.3162, 0, 0.2463], ["Se", "8j", 0.0613, 0.2558, 0.2502]], "relaxed_in": "r²SCAN+rVV10", "starting_structure": "a calculated one from the Alexandria database"}, "values": {"has_imaginary_modes": true, "most_imaginary_frequency_cm-1": -468, "most_imaginary_at": "q = (1, 0, 0)", "highest_frequency_cm-1": 1066, "optical_frequencies_at_gamma_cm-1": [-456, -256, 42, 44, 48, 51, 53, 60, 62, 69, 73, 75, 92, 102, 104, 125, 126, 142, 149, 186, 189, 198, 221, 368, 440, 446, 496, 571, 599, 717, 720, 809, 834], "highest_longitudinal_frequency_at_gamma_cm-1": 1066, "frequencies_at_zone_boundary_cm-1": {"q = (1, 0, 0)": [-468, -298, 29, 31, 39, 39, 46, 53, 57, 57, 64, 69, 71, 77, 77, 91, 99, 99, 119, 130, 146, 146, 180, 189, 198, 220, 339, 434, 444, 500, 580, 592, 716, 716, 809, 834], "q = (1, 0, 1/2)": [-461, 31, 42, 43, 46, 53, 58, 59, 61, 61, 63, 73, 77, 80, 81, 95, 101, 122, 123, 140, 148, 160, 191, 194, 221, 294, 413, 444, 463, 485, 552, 709, 716, 810, 814, 841], "q = (0, 0, 1/2)": [-458, 12, 18, 37, 43, 44, 52, 56, 57, 62, 70, 71, 72, 80, 81, 97, 106, 120, 128, 144, 146, 163, 191, 196, 223, 304, 437, 452, 478, 482, 565, 709, 735, 810, 815, 1053], "q = (1/2, 1/2, 0)": [-442, -332, 18, 29, 36, 43, 48, 57, 58, 59, 62, 68, 70, 76, 79, 91, 97, 102, 119, 127, 140, 154, 180, 189, 197, 221, 336, 442, 445, 490, 547, 610, 713, 718, 812, 831], "q = (1/2, 1/2, 1/2)": [-424, 32, 41, 45, 47, 52, 56, 58, 60, 62, 71, 72, 78, 78, 82, 92, 100, 115, 130, 142, 149, 159, 192, 194, 221, 292, 415, 453, 468, 477, 586, 706, 711, 786, 811, 814]}, "dispersion_cm-1": {"(ζ, 0, 0)": {"ζ = 0": [-456, -242, 0, 0, 0, 42, 44, 48, 51, 53, 60, 62, 69, 75, 82, 92, 102, 104, 125, 126, 142, 149, 186, 189, 198, 221, 368, 440, 446, 496, 598, 599, 717, 721, 809, 834], "ζ = 1/2*": [-462, -270, 17, 22, 38, 41, 43, 50, 53, 57, 57, 66, 72, 76, 79, 91, 101, 102, 122, 128, 145, 147, 183, 189, 198, 221, 353, 437, 445, 498, 590, 595, 717, 718, 809, 834], "ζ = 1": [-468, -298, 29, 31, 39, 39, 46, 53, 57, 57, 64, 69, 71, 77, 77, 91, 99, 99, 119, 130, 146, 146, 180, 189, 198, 220, 339, 434, 444, 500, 580, 592, 716, 716, 809, 834]}, "(0, ζ, 0)": {"ζ = 0": [-456, -256, 0, 0, 0, 42, 44, 48, 51, 53, 60, 62, 73, 75, 79, 92, 102, 104, 125, 126, 142, 149, 186, 189, 198, 221, 368, 446, 452, 496, 571, 599, 717, 720, 809, 834], "ζ = 1/2*": [-443, -332, 16, 32, 41, 44, 48, 48, 56, 60, 61, 69, 74, 74, 79, 91, 98, 101, 121, 125, 141, 153, 180, 189, 197, 220, 337, 442, 446, 491, 545, 610, 713, 719, 812, 831], "ζ = 1": [-468, -298, 29, 31, 39, 39, 46, 53, 57, 57, 64, 69, 71, 77, 77, 91, 99, 99, 119, 130, 146, 146, 180, 189, 198, 220, 339, 434, 444, 500, 580, 592, 716, 716, 809, 834]}, "(0, 0, ζ)": {"ζ = 0": [-456, 0, 0, 0, 42, 44, 48, 50, 51, 60, 62, 69, 73, 75, 85, 102, 104, 122, 125, 142, 149, 183, 189, 198, 221, 302, 440, 446, 464, 496, 599, 714, 717, 809, 834, 1067], "ζ = 1/4*": [-457, 8, 12, 35, 42, 42, 48, 53, 57, 59, 67, 70, 70, 74, 89, 97, 104, 122, 127, 143, 146, 172, 190, 198, 222, 303, 441, 445, 471, 490, 583, 713, 725, 809, 825, 1059], "ζ = 1/2": [-458, 12, 18, 37, 43, 44, 52, 56, 57, 62, 70, 71, 72, 80, 81, 97, 106, 120, 128, 144, 146, 163, 191, 196, 223, 304, 437, 452, 478, 482, 565, 709, 735, 810, 815, 1053]}}, "density_of_states": {"bin_width_cm-1": 100, "percent_of_modes": [42, 22, 5, 2, 10, 3, 1, 6, 6, 0, 0], "percent_imaginary": 3.8}, "mean_frequency_cm-1": null, "zero_point_energy_meV_per_atom": null, "vibrational_entropy_J_per_K_mol_atoms": null, "isochoric_heat_capacity_J_per_K_mol_atoms": null}, "ground_state": {"method": "r²SCAN+rVV10", "program": "our DFT code", "energy_above_hull_meV_per_atom": 0, "magnetic_order": "none"}, "notes_on_the_results": {"notes": ["There are imaginary modes at 6 of the 6 wavevectors that were calculated. The lowest calculated mode is 468i cm⁻¹ at the zone-boundary point q = (1, 0, 0). It has 69% of its kinetic energy on H and 29% on P. H moves furthest. So the crystal would distort at 0 K, unless zero-point motion prevents it. Heat can make such a structure stable, which harmonic phonons can't show.", "The sums over the modes don't count as values, since they need every mode to be real. With every imaginary mode, which is 3.8% of all, taken as a real one of the same size, the sums over the zone give a mean frequency of 255 cm⁻¹, a zero-point energy of 47.4 meV per atom, and at 298 K an entropy of 35.1 and a heat capacity of 20.9 J/(K·mol of atoms). The lowest gap in the spectrum runs from 304 to 334 cm⁻¹."]}, "run_times": {"this_property": ["Our DFT code, r²SCAN+rVV10 single point, 92 runs: from 8 s (12 atoms, 120 k-points) to 2.0 min (24 atoms, 60 k-points) on 16 vCPUs, summing to 46 min.", "Our DFT code, r²SCAN DFPT permittivity and Born charges with their ground state (12 atoms, 48 k-points, further k-points of its own for the field's response): 44 s on 16 vCPUs (Intel Xeon).", "phonopy, phonon spectrum and thermal properties from given force constants (12 atoms): 8 s on 4 vCPUs (Intel Xeon).", "phonopy, phonon density of states from given force constants (12 atoms): 3 s on 4 vCPUs (Intel Xeon).", "phonopy, phonon dispersion from given force constants (12 atoms): 1 s on 4 vCPUs (Intel Xeon).", "Together these used 13 vCPU-hours."]}}